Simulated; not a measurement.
{"formula": "Rb2Se", "space_group": "Fm-3m", "property": "surface energy and band edges", "of": {"face": "(1 1 0)", "termination": "half a plane of Rb2Se, with Rb2Se at 2.82 Å beneath it as cut"}, "method": {"name": "r²SCAN+rVV10 on a slab, with HSE06 for the band edges that are marked so", "program": "dft", "known_error": "In our tests on ten faces, ionisation energies were on average 0.4 eV off in HSE06 and 0.8 in r²SCAN, and up to 1.1 and 1.7 too low (MgO), and seven faces' affinities 0.3 and 0.4 eV off on average, and up to 0.9 and 1.2; the surface energy is untested."}, "notes": ["The band edges are the crystal's own, and leave out the face's states in the gap.", "The cut leaves half of one plane on each side, and a face that ends in a whole plane can have very different values.", "The cut breaks 8.9 Rb–Se (3.46 Å) bonds per nm², for the two new faces together.", "The slab is bare and stoichiometric. A learned potential (PET-OMat) chose its cut and starting positions, from which r²SCAN+rVV10 relaxed it, with its middle held. A reconstruction may have been missed.", "The remaining notes are on the crystal's structure and ground state.", "The gap in r²SCAN+rVV10 is typically 20 to 30% too narrow, by our tests."], "structure": {"cell": {"a": 7.98}, "sites": [["Rb", "8c", 0.25, 0.25, 0.25], ["Se", "4a", 0, 0, 0]], "relaxed_in": "r²SCAN+rVV10", "starting_structure": "a measured one from the Crystallography Open Database", "slab": {"atoms": 48, "thickness_A": 22.6, "surface_cell": {"a": 5.64, "b": 15.96, "gamma": 90.0}}}, "values": {"surface_energy_J_per_m2": 0.28, "ionisation_energy_eV": 3.74, "electron_affinity_eV": 1.62, "ionisation_energy_hse06_eV": 4.08, "electron_affinity_hse06_eV": 1.36, "gap_at_face_eV": 1.67, "filled_surface_states_above_valence_top_eV": 0.46, "tensile_surface_stress_averaged_over_directions_N_per_m": 0.2, "outer_atoms_move_out_from_slab_middle_A": {"Rb": -0.02, "Se": -0.2}}, "ground_state": {"method": "r²SCAN+rVV10", "program": "dft", "energy_above_hull_meV_per_atom": 0, "magnetic_order": "none"}, "notes_on_the_results": {"notes": ["Another cut of this face gives 0.3 J/m²."]}, "run_times": {"this_property": ["The learned potential PET-OMat, first guess at the structure, which DFT may not use (3 atoms): 10 s on 4 vCPUs (Intel Xeon).", "The learned potential PET-OMat, screening and relaxations of candidate slabs, 3 runs (at most 128 atoms): from 23 s (1 face) to 2.5 min (8 faces) on 16 vCPUs (AMD EPYC), summing to 3.3 min.", "r²SCAN+rVV10 relaxation in a fixed cell, 3 runs (9 k-points, cell with vacuum): from 12 s (9 atoms, 3 steps) to 1.7 min (27 atoms, 4 steps) on 4 vCPUs, summing to 2.6 min.", "r²SCAN+rVV10 relaxation in a fixed cell, 5 runs (cell with vacuum): from 6 s (15 atoms, 9 k-points, 2 steps) to 44 s (48 atoms, 6 k-points, 4 steps) on 16 vCPUs, summing to 2.2 min.", "r²SCAN+rVV10 single point, 12 runs: from 5 s (3 atoms, 96 k-points) to 2.2 min (27 atoms, 8 k-points, cell with vacuum) on 4 vCPUs, summing to 6.3 min.", "r²SCAN+rVV10 single point, 4 runs (cell with vacuum): from 8 s (24 atoms, 12 k-points) to 29 s (48 atoms, 8 k-points) on 16 vCPUs, summing to 78 s.", "r²SCAN+rVV10 single point with band energies, 4 runs (cell with vacuum): from 7 s (15 atoms, 16 k-points, bands at 12 k-points) to 64 s (48 atoms, 8 k-points, bands at 18 k-points) on 16 vCPUs (AMD EPYC), summing to 2.2 min.", "r²SCAN+rVV10 single point with band energies (3 atoms, 4×4×4 k-mesh, bands at 1 k-point): 6 s on 4 vCPUs (Intel Xeon).", "HSE06 single point (3 atoms, 4×4×4 k-mesh): 6 s on 16 vCPUs (AMD EPYC).", "HSE06 single point, 4 runs (cell with vacuum): from 11 s (9 atoms, 9 k-points) to 50 s (36 atoms, 3 k-points) on 16 vCPUs (AMD EPYC), summing to 2.1 min.", "Together these used 3.6 vCPU-hours.", "These runs were for 4 cuts of its faces together."]}}